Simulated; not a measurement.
{"formula": "Zn5Se4S", "space_group": "P3m1", "property": "Bader charges", "method": {"name": "r²SCAN, with Bader's analysis of the density", "program": "our DFT code", "known_error": "In our tests on over 100 crystals, our DFT code's and VASP's mean charges of an element differed by 0.01 e in the median, and by about 0.3 e at most, in perchlorates, where our DFT code's match a calculation with all the electrons."}, "notes": ["Sites are numbered by element in the order of the structure's list, and are given only where an element's atoms differ by 0.05 e or more.", "A Bader charge is not an oxidation state: in a salt it's usually smaller, and in an alloy it also counts how the atoms share the space.", "Our own script averages the atoms' charges, and gives any maximum of the density on a bond between two like atoms of a non-metal or metalloid to those atoms.", "The remaining notes are on the crystal's structure and ground state.", "The gap in r²SCAN is typically 20 to 30% too narrow, by our tests."], "structure": {"cell": {"a": 3.962, "c": 32.532}, "sites": [["Zn", "1a", 0, 0, 0], ["Zn", "1a", 0, 0, 0.1954], ["Zn", "1a", 0, 0, 0.3905], ["Zn", "1a", 0, 0, 0.5936], ["Zn", "1a", 0, 0, 0.7967], ["Zn", "1b", "1/3", "2/3", 0.0934], ["Zn", "1b", "1/3", "2/3", 0.2888], ["Zn", "1b", "1/3", "2/3", 0.4921], ["Zn", "1b", "1/3", "2/3", 0.6952], ["Zn", "1b", "1/3", "2/3", 0.8982], ["Se", "1a", 0, 0, 0.1197], ["Se", "1a", 0, 0, 0.3151], ["Se", "1a", 0, 0, 0.5182], ["Se", "1a", 0, 0, 0.7213], ["Se", "1a", 0, 0, 0.9243], ["Se", "1b", "1/3", "2/3", 0.4166], ["Se", "1b", "1/3", "2/3", 0.6197], ["Se", "1b", "1/3", "2/3", 0.8228], ["S", "1b", "1/3", "2/3", 0.0215], ["S", "1b", "1/3", "2/3", 0.2169]], "relaxed_in": "r²SCAN", "starting_structure": "a calculated one from the Alexandria database"}, "values": {"mean_charges_e": {"Zn": 0.86, "Se": -0.84, "S": -0.97}, "charges_of_unlike_sites_e": {"Zn1": 0.95, "Zn2": 0.95, "Zn3": 0.84, "Zn4": 0.84, "Zn5": 0.84, "Zn6": 0.87, "Zn7": 0.86, "Zn8": 0.84, "Zn9": 0.84, "Zn10": 0.84}, "mean_basin_volumes_Å3": {"Zn": 14.3, "Se": 30.4, "S": 27.8}}, "ground_state": {"method": "r²SCAN", "program": "our DFT code", "energy_above_hull_meV_per_atom": 12, "magnetic_order": "none"}, "run_times": {"this_property": ["Our DFT code, r²SCAN single point with Bader charges (20 atoms, 144 k-points): 23 s on 16 vCPUs (AMD EPYC)."]}}